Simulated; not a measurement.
{"material": "amorphous SiO₂/largely crystalline HfO₂ with an oxide layer of 50% Mg and 50% Sr, at 10.9×10¹⁴ cations/cm²", "family": "thinner and thicker dipole layers between amorphous silica and largely crystalline hafnia", "design": {"dopant": "Mg", "codopant": "Sr", "share": 50, "cations": 12}, "added_cations_1e14_per_cm2": {"Mg": 5.44, "Sr": 5.44}, "method": "Learned potentials made this structure. NEP89 quenched the two films, and PET-MAD relaxed them, and then, with every mass set to 25 u, melted the middle of the stack at 5000 K, held it at 3200 K for 4.5 ps, cooled it to 1400 K in 9 ps and then to 100 K, and relaxed it. r²SCAN at 500 eV (PAW, Γ point, dipole correction) then relaxed it for up to 12 steps, towards 0.12 eV/Å. Atoms tagged 0 stayed where the potentials put them, and those tagged 2 moved as one body. The undoped stacks' and crystalline oxides' values were calculated beforehand in the DFT code, with the same PAW files. A threshold shift is the vacuum step of a blank, which is the same stack with a layer of HfO₂, less this stack's. The blank's layer has as many cations as this one. What HSE06 adds to the blank is taken from a blank with eight. No cell was tested for whether bonds still join the silica to the hafnia.", "check_against_measurements": "At this dose the method failed its check. With La, Al and Y, mean shifts from the blank were 0.37 V off, where predicting no shift gives 0.29, though the three came out in the measured order. From the stack with no layer, which wasn't the check's zero, they were 0.20 V off. The measured values were interpolated or scaled from other doses, and the other elements and quantities are unchecked at this one. Measured with Mg alone, in other stacks: −0.2 V (Ritzenthaler et al., ICICDT 2015) and −0.5 V (Sato et al., VLSI Symposium 2008), both at unknown doses. Measured with Sr alone, in other stacks: the most negative of five caps of unknown dose (Kirsch et al., Applied Physics Letters, 2008), whose shifts were 0.25 to 0.6 V in size (Sivasubramani et al., VLSI Symposium 2007).", "limits": "There is no silicon channel, gate metal or fixed charge, and the layer was put at the interface by hand. The potentials have no explicit long-range electrostatics. PET-MAD's energies favour large dipoles more than r²SCAN's do, so it probably exaggerates differences between layers. The slab's free faces can set its gap. The melt's height is fixed by an assumed volume for each oxide, which the added thickness mostly repeats.", "note": "This is one small glass. Its step scatters from glass to glass by 0.6 to 1.2 V, depending on the layer, so only the mean of many is a prediction. A state's shares are as the DFT code divides it among the atoms, and another division would give other shares.", "zero_of_the_shifts": "The blank only adds HfO₂ to HfO₂, which should shift nothing, yet its vacuum step lies 0.41 ± 0.05 V from that of the stack with no layer, for an unknown cause. So the zero of these shifts is unsure by about that much, and those from the blank were mostly more negative than the measured ones.", "threshold_shift_of_all_cells_V": {"mean": -1.234, "standard_error": 0.091, "cells": 128, "mean_from_the_stack_with_no_layer": -0.824}, "r2SCAN": {"vacuum_step_hafnia_less_silica_eV": -1.495, "slab_gap_eV": 3.954, "highest_filled_state_shares": {"Si": 0.0, "O": 0.91, "Hf": 0.02, "Sr": 0.02, "Mg": 0.05}, "lowest_empty_state_shares": {"Si": 0.0, "O": 0.39, "Hf": 0.61, "Sr": 0.0, "Mg": 0.0}, "threshold_shift_V": -0.581, "largest_force_left_eV_per_angstrom": 0.111, "dopants": {"Mg": {"effective_coordination_number": 3.88, "oxygen_bond_angstrom": 1.993, "share_of_its_oxygens_on_Si": 0.59, "share_of_its_oxygens_on_Hf": 0.29}, "Sr": {"effective_coordination_number": 5.4, "oxygen_bond_angstrom": 2.533, "share_of_its_oxygens_on_Si": 0.33, "share_of_its_oxygens_on_Hf": 0.63}}, "Si_O_Si_bridges": 41, "oxygens_on_one_Si": 14, "O_O_bonds": 0}, "structure_from_the_learned_potentials": {"cell_angstrom": [10.5, 10.5, 30.0], "elements": "Si Si Si O O Si O Si O O O O O Si O Si O Si O O O Si O O Si O O O O O Si Si Si O Si Si O Si O O O O Si O Si O O O O O Si Si O O O Si Si O O O Si O O Si O O O O O O O O Hf O O O Hf O O O O O O O O O O O Hf Hf O O O O Hf O Hf Hf Hf Hf Hf O O O O Hf O Hf O Hf Hf O O O O Hf O O Hf O Hf Hf Hf O O Hf Hf O Hf Hf O O O O Hf O O O O O O O O O O Sr O O O Sr Mg Mg Mg O O Sr Mg Sr O Sr O Sr O O Mg O O Mg", "tags": "100000100111101010100010000011111100110000011010001111111110111101101000122212212212222111111221112121211212122211211122211221112212212111221221111111111111111111111111", "positions_angstrom": [[3.602, 4.859, 11.502], [4.351, 6.326, 9.036], [2.448, 8.462, 8.187], [2.838, 4.144, 6.347], [7.627, 9.33, 5.489], [5.653, 1.527, 7.936], [5.176, 0.709, 9.21], [7.677, 0.293, 6.184], [6.146, 0.677, 6.617], [0.435, 3.759, 13.151], [8.423, 7.669, 12.285], [6.518, 6.001, 12.703], [3.982, 6.17, 10.6], [7.079, 5.138, 6.289], [6.792, 9.358, 11.031], [1.261, 4.443, 6.597], [2.213, 4.274, 10.748], [0.442, 7.311, 6.538], [5.328, 9.04, 13.271], [1.574, 8.473, 6.804], [0.241, 3.421, 5.796], [9.214, 2.897, 6.112], [8.941, 5.086, 12.329], [8.537, 1.519, 5.453], [8.112, 7.9, 6.119], [5.745, 7.101, 8.878], [7.882, 7.853, 7.74], [10.353, 6.924, 7.988], [10.298, 3.665, 10.501], [3.999, 9.967, 19.098], [0.062, 7.54, 9.483], [9.5, 1.116, 11.417], [7.824, 6.178, 11.843], [0.417, 6.165, 10.291], [7.291, 6.694, 8.729], [4.309, 4.074, 7.026], [9.119, 1.09, 9.869], [8.344, 8.945, 11.266], [3.362, 9.729, 8.535], [4.557, 2.524, 7.338], [8.149, 4.062, 5.728], [8.451, 0.153, 7.601], [8.473, 1.536, 8.47], [9.357, 8.487, 10.062], [3.755, 0.174, 9.779], [7.405, 5.312, 7.881], [1.397, 8.433, 9.446], [3.285, 7.091, 8.101], [7.002, 2.208, 8.54], [9.685, 7.836, 5.685], [5.456, 9.891, 11.928], [9.764, 3.698, 12.052], [7.817, 6.292, 10.213], [4.59, 3.557, 11.45], [8.766, 2.406, 12.137], [4.647, 10.354, 17.636], [4.523, 2.831, 17.207], [0.489, 1.128, 11.939], [3.993, 1.225, 17.066], [4.376, 4.826, 8.46], [4.717, 2.418, 12.678], [3.532, 5.39, 13.025], [2.758, 1.313, 10.131], [0.886, 4.669, 9.826], [0.984, 4.418, 8.216], [4.135, 9.635, 11.006], [3.243, 3.7, 16.678], [9.368, 2.627, 7.71], [7.863, 0.515, 15.468], [7.318, 6.586, 5.555], [1.026, 5.926, 5.959], [5.529, 4.662, 6.1], [2.648, 9.922, 20.605], [3.843, 6.458, 22.725], [6.33, 1.212, 24.484], [3.843, 9.958, 22.726], [6.02, 2.974, 20.356], [6.373, 6.459, 22.527], [1.126, 6.454, 22.548], [2.533, 4.996, 20.093], [6.33, 4.71, 24.481], [3.531, 1.205, 24.544], [4.806, 3.06, 18.79], [8.77, 8.206, 24.547], [1.085, 4.705, 24.504], [6.33, 8.215, 24.477], [9.1, 2.952, 22.732], [5.519, 6.264, 15.497], [6.152, 10.09, 20.256], [0.302, 7.683, 15.772], [5.15, 8.286, 20.872], [10.495, 4.717, 20.905], [4.376, 9.119, 16.642], [6.372, 9.965, 22.523], [2.382, 6.456, 24.127], [8.704, 2.835, 17.598], [0.994, 6.484, 20.284], [2.036, 5.353, 17.156], [10.218, 1.203, 23.027], [8.099, 10.023, 17.1], [7.623, 9.957, 24.112], [1.067, 9.696, 19.495], [1.127, 9.957, 22.546], [5.887, 3.073, 16.429], [0.648, 6.331, 18.305], [2.382, 2.954, 24.127], [5.123, 4.796, 20.925], [10.215, 4.703, 23.03], [7.397, 1.395, 20.155], [7.623, 6.456, 24.114], [2.382, 9.956, 24.128], [9.099, 9.954, 22.73], [10.132, 7.959, 20.902], [2.412, 1.385, 20.476], [6.375, 2.955, 22.524], [9.028, 2.491, 19.438], [0.588, 2.893, 18.881], [5.048, 1.162, 20.97], [7.623, 2.953, 24.113], [3.53, 8.206, 24.544], [4.961, 4.708, 23.008], [5.262, 7.342, 17.102], [4.25, 6.433, 20.027], [1.127, 2.95, 22.545], [3.846, 2.957, 22.728], [9.696, 9.928, 20.233], [1.606, 3.216, 20.504], [2.615, 7.706, 20.5], [4.96, 8.21, 23.006], [4.962, 1.208, 23.007], [9.931, 9.3, 16.53], [1.086, 8.207, 24.504], [8.769, 4.703, 24.545], [7.86, 9.084, 19.959], [10.216, 8.206, 23.029], [3.638, 6.44, 18.09], [10.103, 1.272, 20.949], [9.282, 6.666, 15.143], [1.086, 1.207, 24.504], [8.772, 1.202, 24.546], [7.685, 4.015, 19.818], [9.1, 6.455, 22.735], [3.529, 4.707, 24.542], [6.202, 10.496, 18.126], [3.158, 2.293, 13.195], [3.208, 7.791, 13.761], [0.82, 1.742, 15.585], [6.003, 6.575, 18.827], [9.315, 0.447, 18.538], [7.767, 6.562, 20.496], [9.966, 2.984, 16.186], [5.349, 5.019, 13.912], [9.792, 4.96, 14.408], [8.915, 10.224, 12.09], [5.691, 3.086, 13.77], [7.158, 7.906, 14.402], [1.998, 2.226, 11.557], [10.269, 0.17, 14.229], [0.948, 8.59, 14.219], [1.373, 0.848, 17.689], [0.734, 4.513, 15.841], [7.488, 4.774, 17.045], [8.511, 3.697, 15.076], [5.446, 1.023, 12.199], [7.085, 2.363, 14.999], [2.174, 6.818, 15.878], [7.102, 8.273, 16.825], [1.845, 3.116, 14.602]]}, "structure_after_r2SCAN": {"cell_angstrom": [10.5, 10.5, 30.0], "elements": "Si Si Si O O Si O Si O O O O O Si O Si O Si O O O Si O O Si O O O O O Si Si Si O Si Si O Si O O O O Si O Si O O O O O Si Si O O O Si Si O O O Si O O Si O O O O O O O O Hf O O O Hf O O O O O O O O O O O Hf Hf O O O O Hf O Hf Hf Hf Hf Hf O O O O Hf O Hf O Hf Hf O O O O Hf O O Hf O Hf Hf Hf O O Hf Hf O Hf Hf O O O O Hf O O O O O O O O O O Sr O O O Sr Mg Mg Mg O O Sr Mg Sr O Sr O Sr O O Mg O O Mg", "tags": "100000100111101010100010000011111100110000011010001111111110111101101000122212212212222111111221112121211212122211211122211221112212212111221221111111111111111111111111", "positions_angstrom": [[3.644, 4.855, 11.483], [4.351, 6.326, 9.036], [2.448, 8.462, 8.187], [2.838, 4.144, 6.347], [7.627, 9.33, 5.489], [5.653, 1.527, 7.936], [5.211, 0.674, 9.197], [7.677, 0.293, 6.184], [6.146, 0.677, 6.617], [0.488, 3.837, 13.113], [8.465, 7.705, 12.234], [6.529, 6.087, 12.683], [3.965, 6.205, 10.606], [7.079, 5.138, 6.289], [6.879, 9.436, 10.945], [1.261, 4.443, 6.597], [2.237, 4.278, 10.739], [0.442, 7.311, 6.538], [5.52, 9.111, 13.226], [1.574, 8.473, 6.804], [0.241, 3.421, 5.796], [9.214, 2.897, 6.112], [8.94, 5.112, 12.32], [8.537, 1.519, 5.453], [8.112, 7.9, 6.119], [5.745, 7.101, 8.878], [7.882, 7.853, 7.74], [10.353, 6.924, 7.988], [10.291, 3.693, 10.492], [4.478, 9.978, 19.247], [0.082, 7.538, 9.476], [9.538, 1.149, 11.41], [7.844, 6.22, 11.828], [0.452, 6.177, 10.298], [7.291, 6.694, 8.729], [4.309, 4.074, 7.026], [9.105, 1.118, 9.879], [8.408, 8.988, 11.232], [3.362, 9.729, 8.535], [4.557, 2.524, 7.338], [8.149, 4.062, 5.728], [8.451, 0.153, 7.601], [8.473, 1.536, 8.47], [9.398, 8.514, 10.026], [3.796, 0.149, 9.778], [7.405, 5.312, 7.881], [1.418, 8.428, 9.453], [3.285, 7.091, 8.101], [7.002, 2.208, 8.54], [9.685, 7.836, 5.685], [5.575, 9.952, 11.875], [9.785, 3.742, 12.054], [7.844, 6.302, 10.197], [4.658, 3.59, 11.335], [8.82, 2.421, 12.188], [4.997, 10.441, 17.758], [4.776, 2.881, 17.241], [0.543, 1.199, 11.872], [4.209, 1.296, 17.295], [4.376, 4.826, 8.46], [4.838, 2.488, 12.588], [3.601, 5.35, 13.021], [2.816, 1.297, 10.13], [0.898, 4.676, 9.825], [0.984, 4.418, 8.216], [4.208, 9.624, 11.022], [3.489, 3.8, 16.851], [9.368, 2.627, 7.71], [8.135, 0.614, 15.388], [7.318, 6.586, 5.555], [1.026, 5.926, 5.959], [5.529, 4.662, 6.1], [2.99, 9.986, 20.636], [4.276, 6.511, 22.75], [6.763, 1.264, 24.509], [4.276, 10.01, 22.752], [6.448, 3.025, 20.4], [6.805, 6.511, 22.552], [1.558, 6.507, 22.574], [2.959, 5.035, 20.2], [6.762, 4.762, 24.507], [3.963, 1.257, 24.57], [5.387, 3.227, 18.715], [9.202, 8.258, 24.573], [1.517, 4.757, 24.53], [6.763, 8.267, 24.502], [9.532, 3.004, 22.758], [5.81, 6.29, 15.558], [6.544, 10.129, 20.297], [0.617, 7.869, 15.522], [5.616, 8.272, 20.912], [10.908, 4.763, 20.946], [4.7, 9.237, 16.746], [6.804, 10.018, 22.548], [2.814, 6.508, 24.153], [8.971, 2.765, 17.595], [1.41, 6.519, 20.334], [2.328, 5.519, 17.075], [10.65, 1.255, 23.053], [8.408, 10.16, 17.044], [8.055, 10.009, 24.137], [1.459, 9.786, 19.48], [1.559, 10.009, 22.572], [6.006, 3.006, 16.244], [1.033, 6.308, 18.384], [2.814, 3.006, 24.153], [5.563, 4.854, 20.947], [10.647, 4.755, 23.055], [7.823, 1.429, 20.22], [8.055, 6.508, 24.14], [2.814, 10.008, 24.154], [9.532, 10.006, 22.756], [10.559, 8.023, 20.92], [2.831, 1.457, 20.509], [6.807, 3.007, 22.55], [9.414, 2.513, 19.433], [0.936, 2.923, 18.9], [5.471, 1.248, 20.997], [8.055, 3.005, 24.139], [3.962, 8.258, 24.569], [5.394, 4.76, 23.034], [5.571, 7.429, 17.121], [4.631, 6.472, 20.037], [1.56, 3.002, 22.571], [4.278, 3.009, 22.754], [10.077, 9.976, 20.231], [1.984, 3.264, 20.513], [3.022, 7.769, 20.527], [5.393, 8.262, 23.031], [5.395, 1.26, 23.033], [10.252, 9.441, 16.391], [1.518, 8.259, 24.53], [9.201, 4.755, 24.571], [8.243, 9.124, 19.971], [10.648, 8.258, 23.055], [3.948, 6.534, 18.095], [10.513, 1.306, 20.966], [9.588, 6.897, 14.878], [1.519, 1.26, 24.53], [9.205, 1.254, 24.572], [8.107, 4.057, 19.828], [9.532, 6.507, 22.761], [3.961, 4.759, 24.568], [6.571, 10.656, 18.146], [3.281, 2.37, 13.129], [3.381, 7.88, 13.325], [1.022, 1.892, 15.519], [6.354, 6.602, 18.796], [9.689, 0.45, 18.527], [8.136, 6.63, 20.496], [10.185, 3.131, 16.175], [5.491, 5.063, 13.972], [9.93, 5.085, 14.397], [8.999, 10.241, 12.086], [5.859, 3.161, 13.626], [7.356, 7.992, 14.408], [2.079, 2.254, 11.521], [10.457, 0.327, 14.17], [1.245, 8.788, 13.986], [1.609, 0.89, 17.575], [0.979, 4.662, 15.776], [7.495, 4.595, 17.24], [8.665, 3.836, 15.126], [5.53, 1.079, 12.102], [7.296, 2.436, 14.856], [2.447, 6.989, 15.777], [7.402, 8.426, 16.805], [1.966, 3.266, 14.48]]}, "run_times": ["melt and quench of 2 cells with the learned potential PET-MAD, 64 runs (168 atoms): 3,238 to 5,884 s each on 4 vCPUs (AMD EPYC, Intel Xeon).", "r²SCAN relaxation, 128 runs (168 atoms): 125 to 979 s each on 16 vCPUs (AMD EPYC, Intel Xeon).", "HSE06 single point, 4 runs (168 atoms): 448 to 914 s each on 16 vCPUs (AMD EPYC, Intel Xeon)."]}